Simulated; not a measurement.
{"formula": "GdIr2", "space_group": "Fd-3m", "property": "surface energy and work function", "of": {"face": "(1 0 0)", "termination": "half a plane of Ir, with Gd at 0.95 Å beneath it as cut"}, "method": {"name": "r²SCAN on a slab", "program": "dft", "known_error": "In our r²SCAN tests on four faces of Fe and Ni, work functions were 0.25 to 1.0 eV too low, and Fe's mean surface energy matched measurement; other magnets' are untested."}, "notes": ["The slab was started in the crystal's magnetic order, and no other was tried at the face.", "The surface stress is rough: in our test on one face of a metal, it went from 0.8 to 1.9 N/m with the mesh and the thickness.", "The moments are sizes, for each element's outermost atoms, however deep those lie. Each is within a sphere whose radius is about 0.4 of its atom's shortest bond, so a change in that bond at the face changes the value by that alone.", "The cut leaves half of one plane on each side, and a face that ends in a whole plane can have very different values.", "The cut breaks 34.9 Gd–Ir (3.14 Å), 14.0 Ir–Ir (2.67 Å) and 7.0 Gd–Gd (3.28 Å) bonds per nm², for the two new faces together.", "The slab is bare and stoichiometric. A learned potential (PET-OMat, with Tb for Gd) chose its cut and starting positions, from which r²SCAN relaxed it. A reconstruction may have been missed, and no other thickness was tried.", "The values leave out spin–orbit coupling.", "The remaining notes are on the crystal's structure and ground state.", "r²SCAN can choose the wrong magnetic order in a metal."], "caution": "The crystal's structure or ground state is in some doubt; see the notes after the results.", "values": {"surface_energy_J_per_m2": 2.09, "work_function_eV": 3.84, "tensile_surface_stress_averaged_over_directions_N_per_m": 2.4, "outer_atoms_move_out_from_slab_middle_A": {"Ir": -0.21}, "moment_within_spheres_of_topmost_atoms_μB": {"Gd": 7.09}, "their_moment_within_spheres_in_the_crystal_μB": {"Gd": 7.11}}, "structure": {"origin_choice": 2, "cell": {"a": 7.565}, "sites": [["Gd", "8a", 0.125, 0.125, 0.125], ["Ir", "16d", 0.5, 0.5, 0.5]], "relaxed_in": "r²SCAN", "starting_structure": "a measured one from the Crystallography Open Database", "slab": {"atoms": 36, "thickness_A": 11.3, "surface_cell": {"a": 5.35, "b": 10.7, "gamma": 90.0}}}, "ground_state": {"method": "r²SCAN", "program": "dft", "energy_above_hull_meV_per_atom": 0, "magnetic_order": "ferromagnetic"}, "notes_on_the_results": {"notes": ["Another cut of this face gives 2.16 J/m², as the mean of its two sides.", "Another cut of this face gives 2.06 J/m².", "The remaining notes are on the crystal's structure and ground state.", "Spin–orbit coupling takes the ground state's density of states at the Fermi level from 0.45 to 0.67 per eV per atom. So large a change may come from a sharp peak, and is then unreliable."]}, "run_times": {"this_property": ["The learned potential PET-OMat, first guess at the structure, which DFT may not use (6 atoms): 7 s on 4 vCPUs (Intel Xeon).", "The learned potential PET-OMat, screening and relaxations of candidate slabs, 4 runs (at most 96 atoms): from 29 s (1 face) to 92 s (7 faces) on 16 vCPUs, summing to 3.4 min.", "r²SCAN relaxation in a fixed cell, 8 runs (spin-polarised, cell with vacuum): from 64 s (18 atoms, 49 k-points, 6 steps) to 7.1 min (36 atoms, 25 k-points, 6 steps) on 16 vCPUs, summing to 22 min.", "r²SCAN single point, 11 runs (spin-polarised): from 46 s (18 atoms, 121 k-points, cell with vacuum) to 5.4 min (36 atoms, 66 k-points, cell with vacuum) on 16 vCPUs, summing to 35 min.", "r²SCAN single point, 3 runs (6 atoms, spin-polarised): from 2.3 min (1,815 k-points) to 4.6 min (2,200 k-points) on 4 vCPUs (Intel Xeon), summing to 9.6 min.", "Together these used 17 vCPU-hours.", "These runs were for 8 cuts of its faces together."]}}